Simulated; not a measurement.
{"formula": "CdZnF5", "space_group": "C2/c", "property": "magnetic ground state among collinear orders", "method": {"name": "r²SCAN", "program": "dft", "known_error": "On oxides and halides that come out as metals without a U in our tests, it told rightly whether a magnet has a net moment or is an antiferromagnet in 25 of 44, and gave moments to 32 of 38 that have no magnetic order. Its competing phases and elements may have used any of our builds. Put on one zero, their energies agreed within 0.13 meV per atom in nine of ten, but about one magnetic run in fifty ended in another state."}, "notes": ["The moments are spins alone, and a site's is that within a sphere whose radius is about 0.4 of its atom's shortest bond.", "A label such as F1 counts that element's sites, in the structure's order.", "Without a U, r²SCAN can turn an insulating oxide or halide with moments into a metal.", "r²SCAN can give a metal moments that are too large, or that the real one lacks, and can choose the wrong order."], "caution": "Some of these results are doubtful; see the notes after them.", "values": {"magnetic_order": "antiferromagnetic", "kind_of_order_is_decided_in_this_method": true, "net_moment_μB_per_formula_unit": 0.0, "site_moments_μB": {"Zn": [0.22, -0.22], "F1": [0.08, -0.08], "F2": [0.08, -0.08], "F3": [0.12, -0.12]}, "list_of_orders": [{"order": "the ground state's order (spins opposed in none of the Zn–Zn pairs at 3.79 Å and half at 5.44 Å)", "energy_meV_per_magnetic_atom": -2.2}, {"order": "parallel spins", "energy_meV_per_magnetic_atom": 0}, {"order": "spins opposed in all of the Zn–Zn pairs at 3.79 Å and half at 5.44 Å", "energy_meV_per_magnetic_atom": 3.8}, {"order": "spins opposed in none of the Zn–Zn pairs at 3.79 Å and all at 5.44 Å", "energy_meV_per_magnetic_atom": 6.2}]}, "structure": {"cell": {"a": 8.823, "b": 6.365, "c": 7.565, "beta": 115.55}, "sites": [["Cd", "4e", 0, 0.4524, 0.25], ["Zn", "4a", 0, 0, 0], ["F", "4e", 0, 0.0894, 0.25], ["F", "8f", 0.0172, 0.3012, 0.9691], ["F", "8f", 0.2344, 0.0297, 0.6238]], "relaxed_in": "r²SCAN", "starting_structure": "a calculated one from the Alexandria database"}, "ground_state": {"method": "r²SCAN", "program": "dft", "energy_above_hull_meV_per_atom": 60}, "notes_on_the_results": {"notes": ["By their coarse meshes of k-points, the list's energies can be several meV off.", "Spins are parallel out to 3.78 Å, and opposed in half of the Zn–Zn pairs at 5.44 Å and in all at 6.37 Å. The spins form alternating (110) layers, 5.0 Å apart. The pairs that F bridges at over 140° are Zn–F–Zn at 3.78 Å (146°), all parallel.", "This is the lowest state found from ten collinear starts. The list's distances and energies, per Zn, are from rougher runs with fewer k-points, on the structure relaxed from parallel spins. With the two compared states relaxed and with the full k-points, this state lies 5.3 meV per Zn below parallel spins. The list leaves out further states, from +8.4 up."]}}